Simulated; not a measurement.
{"formula": "Ba2MgFeO6", "space_group": "Fm-3m", "property": "magnetocrystalline anisotropy and orbital moments", "method": {"name": "r²SCAN with spin–orbit coupling, by second variation with a local stand-in for r²SCAN's exchange–correlation kernel in the spins' response", "program": "dft", "known_error": "On 20 ferromagnetic metals in our tests, given their measured structures and orders, it had the measured easy direction for 15 and the anisotropy constant within a factor of two for 10, but another order can reverse its sign."}, "notes": ["The finest k-mesh has 343 points, with 79 empty bands and a smearing of 0.1 eV.", "By its cubic symmetry the crystal has no anisotropy of second order.", "The remaining notes are on the crystal's structure and ground state.", "r²SCAN+U can choose the wrong magnetic order, or give one to a crystal that really has none."], "caution": "The crystal's structure or ground state is in some doubt; see the notes after the results.", "structure": {"cell": {"a": 7.975}, "sites": [["Ba", "8c", 0.25, 0.25, 0.25], ["Mg", "4a", 0, 0, 0], ["Fe", "4b", 0.5, 0.5, 0.5], ["O", "24e", 0.2655, 0, 0]], "relaxed_in": "r²SCAN+U (U = 2.5 eV on Fe)", "starting_structure": "a calculated one from the Alexandria database"}, "values": {"anisotropy_constant_MJ_per_m3": null}, "ground_state": {"method": "r²SCAN+U", "program": "dft", "energy_above_hull_meV_per_atom": 100, "magnetic_order": "ferromagnetic"}, "notes_on_the_results": {"notes": ["None of the figures below is given as a value, since it is an oxide or a halide that comes out as a metal, which is often false and then spoils the anisotropy.", "Spin–orbit coupling is added to the collinear state by second variation. In r²SCAN the spin moments within atomic spheres are Fe 2.27, O 0.23 μB. This calculation leaves out the U, so its moments and gap differ from the ground state's. The net spin moment gives μ₀M = 0.37 T.", "Orbital moments within atomic spheres, in second variation, with the spins along a, and positive where parallel to the atom's spin: Fe 0.003; O 0.005 μB.", "The remaining notes are on the crystal's structure and ground state.", "The Fe ions lie on a symmetry axis and, by a rough count from the net moment, may have their d level partly filled. Uniform strains that split it led to no clearly lower state, but no run started from a Jahn–Teller distortion that alternates from ion to ion. So r²SCAN+U could have missed a gap that needs such a distortion, or an order of the orbitals or charges.", "The crystal comes out as a metal with its U, which suits insulators: a U favours moments, and an order of charges or orbitals that would open a gap can be missed."]}, "run_times": {"this_property": ["r²SCAN single point with force-theorem magnetic anisotropy (10 atoms, 7×7×7 k-mesh, spin-polarised): 47 s on 4 vCPUs (Intel Xeon)."]}}